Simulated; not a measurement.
{"formula": "FrRbAg2Po2", "space_group": "P-3m1", "property": "Bader charges", "method": {"name": "r²SCAN+rVV10, with Bader's analysis of the density", "program": "our DFT code", "known_error": "In our tests on over 100 crystals, our DFT code's and VASP's mean charges of an element differed by 0.01 e in the median, and by about 0.3 e at most, in perchlorates, where our DFT code's match a calculation with all the electrons."}, "notes": ["A Bader charge is not an oxidation state: in a salt it's usually smaller, and in an alloy it also counts how the atoms share the space.", "Our own script averages the atoms' charges, and gives any maximum of the density on a bond between two like atoms of a non-metal or metalloid to those atoms.", "The values leave out spin–orbit coupling.", "The remaining notes are on the crystal's structure and ground state.", "Nearly all the compounds of Fr and Po from which the hull is built are copies of like elements' compounds, so a missing competing phase is likelier than usual.", "Without spin–orbit coupling, the gap in r²SCAN+rVV10 of a compound of Pb, Bi or Po can be far wider than the real one, as it is in PbTe and Bi₂Te₃."], "structure": {"cell": {"a": 4.947, "c": 10.747}, "sites": [["Fr", "1a", 0, 0, 0], ["Rb", "1b", 0, 0, 0.5], ["Ag", "2d", "1/3", "2/3", 0.2669], ["Po", "2d", "1/3", "2/3", 0.7347]], "relaxed_in": "r²SCAN+rVV10", "starting_structure": "a guess, made by putting other elements into another crystal's structure, with its cell estimated from like compounds, by learned potentials and a fit to DFT's volumes"}, "values": {"mean_charges_e": {"Fr": 0.74, "Rb": 0.77, "Ag": -0.07, "Po": -0.68}, "mean_basin_volumes_Å3": {"Fr": 44.9, "Rb": 28.9, "Ag": 29.6, "Po": 47.4}}, "ground_state": {"method": "r²SCAN+rVV10", "program": "our DFT code", "energy_above_hull_meV_per_atom": 7, "magnetic_order": "none"}, "run_times": {"this_property": ["Our DFT code, r²SCAN+rVV10 single point with Bader charges (6 atoms, 500 k-points): 51 s on 4 vCPUs (Intel Xeon)."]}}